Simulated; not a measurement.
{"formula": "Rb2KInSb2", "space_group": "Ibam", "property": "band gap", "method": {"name": "HSE06, without phonons or spin–orbit coupling, but for the values that name the coupling", "program": "dft", "known_error": "In our tests on 150 semiconductors to which it gave 1 to 4 eV, HSE06 missed the measured gap by 0.3 eV on average, and was up to about 1 eV too narrow in ionic ones."}, "notes": ["The change that spin–orbit coupling makes to the gap is from HSE06 made self-consistent with it.", "In our tests on 16 gaps under 4 eV, HSE06 with the coupling was 0.2 eV narrower than measured on average, and it can be 1 eV narrower in an ionic crystal.", "Coordinates of k are in the reciprocal axes of the conventional cell."], "structure": {"cell": {"a": 7.94, "b": 16.108, "c": 7.497}, "sites": [["Rb", "8j", 0.2389, 0.3284, 0], ["K", "4a", 0, 0, 0.25], ["In", "4b", 0.5, 0, 0.25], ["Sb", "8j", 0.1971, 0.5998, 0]], "relaxed_in": "r²SCAN+rVV10", "starting_structure": "a calculated one from the Open Quantum Materials Database"}, "values": {"band_gap_eV": 1.4, "gap_type": "direct", "valence_top_at": "Γ", "conduction_bottom_at": "Γ", "least_direct_gap_eV": 1.4, "band_gap_with_spin_orbit_eV": 1.24, "least_direct_gap_with_spin_orbit_eV": 1.24}, "ground_state": {"method": "r²SCAN+rVV10", "program": "dft", "energy_above_hull_meV_per_atom": 0, "band_gap_eV": 1.15, "band_gap_with_spin_orbit_eV": 1.05, "magnetic_order": "none"}, "notes_on_the_results": {"notes": ["The valence bands are as high at a point near k = (0, 0.5, 0), to within 0.01 eV."]}, "run_times": {"this_property": ["HSE06 single point with band energies (12 atoms, 32 k-points, bands at 6 k-points): 21 s on 32 vCPUs (Intel Xeon).", "HSE06 single point with band energies (12 atoms, 9 k-points, bands at 1 k-point): 7 s on 16 vCPUs (AMD EPYC).", "HSE06+SOC single point with band energies (12 atoms, 9 k-points, bands at 1 k-point): 32 s on 32 vCPUs (Intel Xeon).", "Together these used 30 vCPU-minutes."]}}